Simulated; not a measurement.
{"formula": "YScSi4CN6", "space_group": "P6_3mc", "property": "electric field gradients and quadrupole couplings", "method": {"name": "r²SCAN", "program": "dft", "known_error": "In our tests on 74 crystals, 83 quadrupole couplings of various elements lay typically 10% from the measured ones, and within 25% four times in five, though small ones can be far off."}, "notes": ["The gradients are for atoms at rest. Vzz is the tensor's principal value of largest size. A coupling is the size of eQVzz/h, for the isotope's tabulated quadrupole moment Q (Stone, IAEA, INDC(NDS)-0833, 2021). A site's number counts its element's sites in the structure's order.", "The remaining notes are on the crystal's structure and ground state.", "The gap in r²SCAN is typically 20 to 30% too narrow, by our tests."], "values": {"sites": {"Y": {"Vzz_1e21_V_per_m2": -0.187, "asymmetry": 0.0}, "Sc": {"Vzz_1e21_V_per_m2": -1.04, "asymmetry": 0.0, "Vzz_axis": "along c", "isotope": "45Sc", "quadrupole_coupling_size_MHz": 5.52, "highest_NQR_line_MHz": 1.18}, "Si1": {"Vzz_1e21_V_per_m2": -1.04, "asymmetry": 0.0}, "Si2": {"Vzz_1e21_V_per_m2": 0.81, "asymmetry": 0.29}, "C": {"Vzz_1e21_V_per_m2": 0.041, "asymmetry": 0.0}, "N1": {"Vzz_1e21_V_per_m2": -1.98, "asymmetry": 0.03, "isotope": "14N", "quadrupole_coupling_size_MHz": 0.976, "highest_NQR_line_MHz": 0.741}, "N2": {"Vzz_1e21_V_per_m2": -1.5, "asymmetry": 0.32, "isotope": "14N", "quadrupole_coupling_size_MHz": 0.742, "highest_NQR_line_MHz": 0.616}}}, "structure": {"cell": {"a": 5.858, "c": 9.842}, "sites": [["Y", "2b", "1/3", "2/3", 0], ["Sc", "2b", "1/3", "2/3", 0.3353], ["Si", "2a", 0, 0, 0.3983], ["Si", "6c", 0.1692, 0.8308, 0.6388], ["C", "2a", 0, 0, 0.2106], ["N", "6c", 0.1587, 0.8413, 0.4619], ["N", "6c", 0.4979, 0.5021, 0.6849]], "relaxed_in": "r²SCAN", "starting_structure": "a calculated one from the Open Quantum Materials Database"}, "ground_state": {"method": "r²SCAN", "program": "dft", "energy_above_hull_meV_per_atom": 36, "magnetic_order": "none"}, "run_times": {"this_property": ["r²SCAN single point with electric field gradients (26 atoms, 196 k-points): 21 s on 4 vCPUs (AMD EPYC)."]}}